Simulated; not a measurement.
{"series": "Interstitial O, in a stack of amorphous HfO₂ between Ru(0001) electrodes, by its depth", "what_changes": "its depth", "about": "These values are gathered from the members' own records, and the series may have further members that aren't given here. A pair of members is compared in the methods that have both. The methods disagree on it if two put it in opposite orders, each by more than any stated margin, and it's otherwise too close to tell if one is within that margin. Signs are counted likewise. A percentage is null where the mean size is within the margin. Agreement between methods doesn't show that they're right.", "quantities": [{"quantity": "the formation energy at the electrode's Fermi level, with atoms from their elements, in eV", "methods_and_checks": ["Plane-wave PAW DFT, with waves that fade out about a cutoff of 510 eV and end at 561, a shifted 2×2×1 k-mesh and 0.2 eV of Gaussian smearing, extrapolated to none. The meta-GGA r²SCAN relaxed all the atoms, and so did the screened hybrid HSE06 for a defect that was put over 3.5 Å into the oxide. The other values, with the meta-GGA LAK's and the GGA PBEsol's, are single points on r²SCAN's structures. Each functional's last run had a search for lower electronic states, and a free spin unless a note says otherwise. A hybrid gives the oxide the widest gap of these, and is the least suited to the metal. Against 10 measured barriers for electrons, in stacks with stoichiometric interfaces, HSE06 was 1.34 eV off on average (42% of their size), mostly too low. That failed our check, as it did no better between like cases than predicting no change. Against 8 measured barriers for electrons, in stacks with oxidised interfaces, HSE06 was 0.80 eV off on average (25% of their size), mostly too low. That failed our check, as it did no better between like cases than predicting no change. A defect's shift of the barrier had the measured sign in 9 of 9 cases in HSE06, as a median over sites, though 7 of those medians were under 0.1 eV. No formation energy or size of a shift was checked. The members also differ in their sites' own bonding. The cell is neutral, so any charge on the defect comes from the electrodes, whose Fermi level sets it. Every value is for this cell's 10.5 × 10¹³ defects per cm², with no correction to a lone defect. Inside the oxide that density favours smaller charges, lowers a positive defect's levels and raises a negative one's. No value has vibrations or temperature. "], "members": [{"member": "3.5 Å inside the electrode from interface 1", "note": "With a free spin HSE06 makes a false magnet of this electrode (0.26 μB on its average atom), so its values here have no spin.", "HSE06": 1.07, "LAK": 1.1, "r²SCAN": 0.92, "PBEsol": 0.79}, {"member": "2.2 Å from the electrode's outer plane at interface 1", "note": "In r²SCAN the bonding also changed over 5 Å from the defect (Ru68–O183), which is particular to this model, and the bands' shifts include that dipole. The barrier's shift is this form's, and not the defect's in general. In r²SCAN another form, in which no atom has left its site, is 0.45 eV higher, and at this cell's density shifts it by +0.09 eV instead of −0.06. With a free spin HSE06 makes a false magnet of this electrode (0.26 μB on its average atom), so its values here have no spin. In LAK the spins of far atoms differ from the clean stack's, which adds noise to that energy.", "HSE06": -3.49, "LAK": -3.46, "r²SCAN": -3.65, "PBEsol": -3.62}, {"member": "3.0 Å from the electrode's outer plane at interface 1", "note": "In r²SCAN Hf108 has left its site, 2.8 Å from the electrode's outer plane at interface 1, for a place 1.9 Å away and 3.5 Å from the electrode's outer plane at interface 1, in the amorphous HfO₂. So the values are of the defect together with that rearrangement. With a free spin HSE06 makes a false magnet of this electrode (0.26 μB on its average atom), so its values here have no spin. In LAK the spins of far atoms differ from the clean stack's, which adds noise to that energy.", "HSE06": -1.71, "LAK": -1.72, "r²SCAN": -1.89}, {"member": "7.5 Å from the electrode's outer plane at interface 1, in the amorphous HfO₂", "note": "Its charge state is −2 in HSE06, LAK and r²SCAN. In r²SCAN O143 and O141 have moved in a chain, so in effect one O has left its site, 4.7 Å from the electrode's outer plane at interface 1, in the amorphous HfO₂, for a place 4.9 Å away and 2.1 Å from the electrode's outer plane at interface 1. O113 also moved by over 1.7 Å. So the values are of the defect together with that rearrangement. In HSE06 and r²SCAN the bonding also changed over 5 Å from the defect (13 bonds), which is particular to this model, and the bands' shifts include that dipole. Atoms there moved by up to 2.3 Å, so in another cell the energy could differ by half an eV or more. By a continuum model that is good to about a factor of two, with a charge of −2 its periodic copies raise the formation energy by roughly 0.2 eV, against a lone defect's between the same electrodes. With a free spin HSE06 makes a false magnet of this electrode (0.26 μB on its average atom), so its values here have no spin. In LAK the spins of far atoms differ from the clean stack's, which adds noise to that energy.", "HSE06": -3.39, "LAK": -3.48, "r²SCAN": -3.65}, {"member": "1.5 Å from the electrode's outer plane at interface 2", "note": "With a free spin HSE06 makes a false magnet of this electrode (0.26 μB on its average atom), so its values here have no spin. In LAK the spins of far atoms differ from the clean stack's, which adds noise to that energy.", "HSE06": -3.05, "LAK": -3.16, "r²SCAN": -3.27, "PBEsol": -3.2}], "agreement": {"margin": 0.05, "all methods": {"on_each_member's_sign": {"agree": 5, "disagree": 0}, "on_each_pair's_order": {"agree": 9, "disagree": 0, "too_close_to_tell": 1}}, "LAK against HSE06": {"on_each_member's_sign": {"agree": 5, "disagree": 0}, "on_each_pair's_order": {"agree": 9, "disagree": 0, "too_close_to_tell": 1}, "mean_difference": -0.03, "mean_absolute_difference_as_percent_of_the_mean_size": 2.1, "mean_absolute_difference_in_changes_between_members_as_percent_of_their_mean_size": 3.7}, "r²SCAN against HSE06": {"on_each_member's_sign": {"agree": 5, "disagree": 0}, "on_each_pair's_order": {"agree": 9, "disagree": 0, "too_close_to_tell": 1}, "mean_difference": -0.194, "mean_absolute_difference_as_percent_of_the_mean_size": 7.6, "mean_absolute_difference_in_changes_between_members_as_percent_of_their_mean_size": 2.6}, "PBEsol against HSE06": {"on_each_member's_sign": {"agree": 3, "disagree": 0}, "on_each_pair's_order": {"agree": 3, "disagree": 0}, "mean_difference": -0.187, "mean_absolute_difference_as_percent_of_the_mean_size": 7.4, "mean_absolute_difference_in_changes_between_members_as_percent_of_their_mean_size": 3.3}}}, {"quantity": "the shift of the electron barrier at the nearer interface, in eV", "methods_and_checks": ["Plane-wave PAW DFT, with waves that fade out about a cutoff of 510 eV and end at 561, a shifted 2×2×1 k-mesh and 0.2 eV of Gaussian smearing, extrapolated to none. The meta-GGA r²SCAN relaxed all the atoms, and so did the screened hybrid HSE06 for a defect that was put over 3.5 Å into the oxide. The other values, with the meta-GGA LAK's and the GGA PBEsol's, are single points on r²SCAN's structures. Each functional's last run had a search for lower electronic states, and a free spin unless a note says otherwise. A hybrid gives the oxide the widest gap of these, and is the least suited to the metal. Against 10 measured barriers for electrons, in stacks with stoichiometric interfaces, HSE06 was 1.34 eV off on average (42% of their size), mostly too low. That failed our check, as it did no better between like cases than predicting no change. Against 8 measured barriers for electrons, in stacks with oxidised interfaces, HSE06 was 0.80 eV off on average (25% of their size), mostly too low. That failed our check, as it did no better between like cases than predicting no change. A defect's shift of the barrier had the measured sign in 9 of 9 cases in HSE06, as a median over sites, though 7 of those medians were under 0.1 eV. No formation energy or size of a shift was checked. The members also differ in their sites' own bonding. The cell is neutral, so any charge on the defect comes from the electrodes, whose Fermi level sets it. Every value is for this cell's 10.5 × 10¹³ defects per cm², with no correction to a lone defect. Inside the oxide that density favours smaller charges, lowers a positive defect's levels and raises a negative one's. No value has vibrations or temperature. "], "members": [{"member": "3.5 Å inside the electrode from interface 1", "note": "With a free spin HSE06 makes a false magnet of this electrode (0.26 μB on its average atom), so its values here have no spin.", "HSE06": 0.04, "LAK": 0.04, "r²SCAN": 0.03, "PBEsol": 0.03}, {"member": "2.2 Å from the electrode's outer plane at interface 1", "note": "In r²SCAN the bonding also changed over 5 Å from the defect (Ru68–O183), which is particular to this model, and the bands' shifts include that dipole. The barrier's shift is this form's, and not the defect's in general. In r²SCAN another form, in which no atom has left its site, is 0.45 eV higher, and at this cell's density shifts it by +0.09 eV instead of −0.06. With a free spin HSE06 makes a false magnet of this electrode (0.26 μB on its average atom), so its values here have no spin. In LAK the spins of far atoms differ from the clean stack's, which adds noise to that energy.", "HSE06": -0.06, "LAK": -0.06, "r²SCAN": -0.06, "PBEsol": -0.07}, {"member": "3.0 Å from the electrode's outer plane at interface 1", "note": "In r²SCAN Hf108 has left its site, 2.8 Å from the electrode's outer plane at interface 1, for a place 1.9 Å away and 3.5 Å from the electrode's outer plane at interface 1, in the amorphous HfO₂. So the values are of the defect together with that rearrangement. With a free spin HSE06 makes a false magnet of this electrode (0.26 μB on its average atom), so its values here have no spin. In LAK the spins of far atoms differ from the clean stack's, which adds noise to that energy.", "HSE06": -0.01, "LAK": -0.04, "r²SCAN": -0.02}, {"member": "1.5 Å from the electrode's outer plane at interface 2", "note": "With a free spin HSE06 makes a false magnet of this electrode (0.26 μB on its average atom), so its values here have no spin. In LAK the spins of far atoms differ from the clean stack's, which adds noise to that energy.", "HSE06": 0.06, "LAK": 0.04, "r²SCAN": 0.05, "PBEsol": 0.05}], "agreement": {"margin": 0.02, "all methods": {"on_each_member's_sign": {"agree": 3, "disagree": 0, "too_close_to_tell": 1}, "on_each_pair's_order": {"agree": 4, "disagree": 0, "too_close_to_tell": 2}}, "LAK against HSE06": {"on_each_member's_sign": {"agree": 3, "disagree": 0, "too_close_to_tell": 1}, "on_each_pair's_order": {"agree": 4, "disagree": 0, "too_close_to_tell": 2}, "mean_difference": -0.0125, "mean_absolute_difference_as_percent_of_the_mean_size": 29.4, "mean_absolute_difference_in_changes_between_members_as_percent_of_their_mean_size": 26.8}, "r²SCAN against HSE06": {"on_each_member's_sign": {"agree": 3, "disagree": 0, "too_close_to_tell": 1}, "on_each_pair's_order": {"agree": 5, "disagree": 0, "too_close_to_tell": 1}, "mean_difference": -0.0075, "mean_absolute_difference_as_percent_of_the_mean_size": 17.6, "mean_absolute_difference_in_changes_between_members_as_percent_of_their_mean_size": 7.3}, "PBEsol against HSE06": {"on_each_member's_sign": {"agree": 3, "disagree": 0}, "on_each_pair's_order": {"agree": 2, "disagree": 0, "too_close_to_tell": 1}, "mean_difference": -0.01, "mean_absolute_difference_as_percent_of_the_mean_size": 18.8, "mean_absolute_difference_in_changes_between_members_as_percent_of_their_mean_size": 0.0}}}]}